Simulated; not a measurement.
{"formula": "La2CoTi3O10", "space_group": "I-4m2", "property": "piezoelectric response", "method": {"name": "r²SCAN+U (U = 2.3 eV on Co and 1.4 eV on Ti), from the Berry phases and stresses of strained cells, the Born charges and the vibrations at Γ, at 0 K, with those charges from Berry phases, and with the electronic permittivity in HSE06, in its magnetic order and averaged over that order's domains", "program": "dft", "known_error": "In our tests of r²SCAN on three crystals like wurtzite, d₃₃ was 2 to 20% from the measured one, and a soft crystal's coefficients, or those whose electrons' and atoms' parts largely cancel, can be much further off; none of those tests was on a magnet."}, "notes": ["Perturbation theory here doesn't take r²SCAN with spin, so the electronic permittivity, on which k² and g rest in part, is HSE06's. In our tests HSE06's electronic permittivity was 5% below the measured one in MnO, and 7 to 25% below PBEsol+U's in four oxides.", "The coefficients are the independent ones of one structural domain, in Voigt's notation, with x along a and y in the plane of a and b. e is for a held strain, and d for a free crystal. Both change sign in the inverted crystal.", "The remaining notes are on the crystal's structure and ground state.", "In our tests on oxides, the gap in r²SCAN with a U missed measured ones by 0.5 eV on average, and was about as often too wide as too narrow.", "r²SCAN+U can choose the wrong magnetic order, or give one to a crystal that really has none."], "caution": "Some of these results are doubtful; see the notes after them.", "structure": {"cell": {"a": 3.819, "c": 27.241}, "sites": [["La", "4e", 0, 0, 0.4204], ["Co", "2c", 0, 0.5, 0.25], ["Ti", "2a", 0, 0, 0], ["Ti", "4e", 0, 0, 0.1561], ["O", "4e", 0, 0, 0.0712], ["O", "4e", 0, 0, 0.2218], ["O", "4f", 0, 0.5, 0.0006], ["O", "4f", 0, 0.5, 0.1415], ["O", "4f", 0, 0.5, 0.6391]], "relaxed_in": "r²SCAN+U (U = 2.3 eV on Co and 1.4 eV on Ti)", "starting_structure": "a calculated one from the Materials Project"}, "values": {"largest_longitudinal_e_C_per_m2": 0.02, "largest_longitudinal_d_pC_per_N": 0.1, "largest_shear_d_pC_per_N": 0.8, "size_of_hydrostatic_d_pC_per_N": 0.0, "largest_longitudinal_g_mV_m_per_N": 0.1, "largest_thickness_coupling_k2_percent": 0.0, "largest_shear_thickness_coupling_k2_percent": 0.0, "largest_clamped_film_e31f_C_per_m2": 0.1, "largest_harvesting_figure_GPa": 0.04, "e_C_per_m2": {"e15": 0.02, "e31": -0.1}, "d_pC_per_N": {"d15": 0.3, "d31": -0.4}, "elastic_constants_GPa": {"C11": 336, "C12": 89.5, "C13": 112, "C33": 161, "C44": 64.4, "C66": 99.1}}, "ground_state": {"method": "r²SCAN+U", "program": "dft", "energy_above_hull_meV_per_atom": 49, "magnetic_order": "antiferromagnetic"}, "notes_on_the_results": {"notes": ["The longitudinal e is largest in size along (x, y, z) = (0.82, 0.00, 0.58), at −0.02 C/m². Of that, −0.09 comes from the electrons with the atoms held, and +0.07 from the atoms' shifts, to which the vibration at 96 cm⁻¹ (46% O and 39% Co, by kinetic energy) gives +0.53.", "A plate's most nearly longitudinal thickness vibration has a coupling k² of under 0.1%, however the plate is cut. A shear thickness vibration's k² is under 0.1% in any cut.", "In a film that its substrate holds in the plane, the transverse coefficient e₃₁,f, which is the charge on its faces for a stretch in the plane, is up to 0.10 C/m² in size, with the film's normal along c. With that normal, e₃₁,f is −0.10 C/m² for a stretch along (x, y, z) = (1.00, 0.00, 0.00), against +0.10 for one across that. Of the −0.10, −0.15 comes from the electrons with the atoms held, and +0.05 from the atoms' shifts. The harvesting figure e₃₁,f²/ε is under 0.1 GPa.", "In size, the largest longitudinal d is 0.1 pC/N, along (x, y, z) = (0.82, 0.00, 0.58). The largest voltage coefficient g of a plate with electrodes on its faces, which is d over the free crystal's permittivity, both along its normal, is 0.1 mV m/N, along (x, y, z) = (0.71, 0.00, 0.71). The largest shear coefficient of any cut is 0.8 pC/N in size, with the field along c, and the shear in the plane normal to the field. The crystal isn't polar, so an equal pressure on all sides gives no polarisation.", "The electrons' and the atoms' parts largely cancel, so e and the figures that follow from it are rough.", "For comparison, the crystal was relaxed again and calculated wholly in PBEsol, with a U of 3.32 eV on Co. Its volume there is 2.1% smaller. Its gap on the k-mesh is then 1.88 eV. That gives a largest longitudinal e of 0.02 C/m² and d of 0.0 pC/N. That relaxation, and any run in PBEsol with phonons or Berry phases, count in this record's times, but not in its values."]}, "run_times": {"this_property": ["r²SCAN+U finite-difference Γ-point phonons with their ground state (32 atoms, 48 k-points, spin-polarised): 58 min on 16 vCPUs (Intel Xeon).", "r²SCAN+U single point with Berry-phase polarisation, 33 runs (32 atoms, spin-polarised): from 1.9 min (5×5×5 k-mesh) to 10 min (6×6×6 k-mesh) on 16 vCPUs, summing to 3.1 h.", "HSE06 single point (32 atoms, 24 k-points, spin-polarised): 12 min on 16 vCPUs (Intel Xeon).", "HSE06 DFPT permittivity and Born charges with their ground state (32 atoms, 24 k-points, further k-points of its own for the field's response, spin-polarised): 18 min on 32 vCPUs (Intel Xeon).", "PBEsol+U single point, 2 runs (32 atoms, 36 k-points, spin-polarised): 46 to 63 s each on 4 vCPUs (Intel Xeon).", "PBEsol+U single point (32 atoms, 100 k-points, spin-polarised): 55 s on 16 vCPUs (Intel Xeon).", "PBEsol+U search for the lowest filling of the orbitals (32 atoms, 9 k-points, spin-polarised, light settings): 2.9 min on 4 vCPUs (Intel Xeon).", "PBEsol+U relaxation (32 atoms, 36 k-points, spin-polarised, 8 steps): 50 s on 16 vCPUs (Intel Xeon).", "PBEsol+U single point with band energies, 2 runs (32 atoms, 100 k-points, spin-polarised): 40 s (bands at 4 k-points) and 56 s (bands at 43 k-points) on 16 vCPUs (Intel Xeon).", "PBEsol+U DFPT Γ-point phonons, permittivity and Born charges with their ground state (32 atoms, 40 k-points, 320-point k-mesh for the field's response in a reduced basis, spin-polarised): 1.9 h on 32 vCPUs (Intel Xeon).", "PBEsol+U single point with Berry-phase polarisation, 7 runs (32 atoms, 6×6×6 k-mesh, spin-polarised): 63 s to 4.0 min each on 16 vCPUs, summing to 18 min.", "Together these used 147 vCPU-hours."]}}